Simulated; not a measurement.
{"subject": "Segregation of F to the coincidence interface of Ru(0001) with Si-terminated 3C-SiC(111)", "series": ["Guests at the coincidence interface of Ru(0001) with Si-terminated 3C-SiC(111), in which the guest changes", "F at the interfaces of Ru (hcp), in which the other material or the faces that meet changes"], "method": "Plane-wave PAW r²SCAN, at a cutoff of 570 eV, with no spin–orbit coupling, zero-point energy or entropy. The periodic cell has 156 sites and one guest for every 0.76 nm² of the interface, 9.4 Å from its images. Its size is fixed, and its second interface, whose atoms are held, is 14.8 Å away across the Ru. The learned potential PET-MAD proposed forms at the interface from 48 starts. r²SCAN relaxed 6 of those forms, mostly the likeliest to be lowest. The perfect crystal, in a cell of 96 sites, was searched likewise. The starts had the guest both on sites and in holes, and an atom that it replaces goes to the perfect crystal. A guest beside a vacancy wasn't tried, and a large one may lie lower there. Nor was it tried on the sites of the SiC or inside that, where it may lie lower. Relaxations ran to 0.015 eV/Å, looser than the program's default, on 6 k-points with a Gaussian smearing of 0.25 eV. Each energy is a single point on 31 k-points, at a smearing of 0.15 eV, with a search for lower electronic states, extrapolated to no smearing. In those the program solves a few k-points and interpolates to the rest, which isn't its default, and the search's trials take a coarser mesh. The other cells' meshes are about as dense. The other methods are such single points on r²SCAN's lowest structures, scaled to their own volume of Ru: PBEsol (510 eV, lengths × 0.9954) and RPBE (510 eV, lengths × 1.0116). Neighbours are an element's atoms up to 1.25 times as far as its nearest. A segregation energy is a form's energy less that of the guest's lowest form in the perfect crystal, so a negative one means that the interface binds it. Whether the guest would dissolve or precipitate isn't tested.", "known_errors": "In our tests on 6 cases at interfaces, twice the area moved the lowest segregation energy by 0.04 eV on average (8% of the mean size, and at most 0.11 eV), and the change in the work of separation by 0.07 eV on average (8% of the mean size, and at most 0.18 eV). Harder searches on other potentials found a form over 0.05 eV lower, in the bulk or at the interface, in none of 20 random cases, and on the faces in 4 of 20. None of those tests had a compound wire or SiO2. ", "lab_check": "Too few measurements could be compared to pass or fail our segregation energies at interfaces. Against the only one, a loosely measured enthalpy at Al's interface with Al₂O₃, r²SCAN bound the guest too weakly, by 57% of the measured size.", "clean_interface": {"method": "r²SCAN", "surface_cells_of_wire_and_partner": [4, 3], "angle_between_their_shortest_lattice_vectors_deg": 30.0, "wire_strain_percent": 0, "partner_principal_strains_percent": [1.4, 1.4], "wire_thickness_A": 14.8, "partner_thickness_A": 10.3, "wire_atoms_in_a_full_layer": 12, "wire_atoms_added_at_the_interface": 0, "wires_outer_layers": [{"atoms": 12, "spacing_from_the_partners_first_layer_A": 2.27}], "pairs_across_the_interface": {"Ru-C": {"shortest_A": 2.71}, "Ru-Si": {"shortest_A": 2.44, "within_3.08_A": {"pairs_per_nm2": 23.7, "mean_A": 2.65}}}, "work_of_separation_J_m2": 4.11, "work_of_parting_one_layer_within_the_wire_J_m2": 5.15, "found_by": "learned potentials' searches over translations and the number of the wire's atoms, with the lowest forms relaxed in r²SCAN. The orientation and termination were chosen, and the interface was kept sharp."}, "in_the_perfect_crystal": [{"form": "in place of Ru", "r²SCAN": {"site_without_the_guest": {"neighbours": "12 Ru at a mean 2.67 Å", "Voronoi_volume_A3": 13.5}, "guest_off_that_site_A": 0.73, "guest_to_neighbours_A": {"Ru": [2.14, 2.15, 2.15]}, "guest_Voronoi_volume_A3": 13.5, "largest_move_of_the_host_A": 0.06, "guest_Bader_charge_e": -0.68}}, {"form": "interstitial", "r²SCAN": {"nearest_site_of_the_clean_cell_A": 1.68, "guest_to_neighbours_A": {"Ru": [1.99, 1.99, 1.99, 2.32, 2.32, 2.32]}, "guest_Voronoi_volume_A3": 9.9, "largest_move_of_the_host_A": 0.3, "guest_Bader_charge_e": -0.73, "above_the_lowest_eV": 1.62}}], "at_the_interface": [{"form": "in place of Ru, 0.3 Å from the plane", "such_places_per_nm2": 11.84, "r²SCAN": {"site_without_the_guest": {"neighbours": "1 Si at a mean 2.44 Å and 9 Ru at a mean 2.67 Å", "Voronoi_volume_A3": 14.2}, "guest_off_that_site_A": 1.07, "guest_to_neighbours_A": {"Si": [1.65]}, "guest_Voronoi_volume_A3": 15.1, "largest_move_of_the_host_A": 0.22, "guest_Bader_charge_e": -0.91, "segregation_energy_eV": -3.04}}, {"form": "interstitial, on the plane", "such_places_per_nm2": 11.84, "r²SCAN": {"nearest_site_of_the_clean_cell_A": 1.22, "guest_to_neighbours_A": {"Si": [1.64], "Ru": [2.08, 2.19, 2.34]}, "guest_Voronoi_volume_A3": 11.4, "largest_move_of_the_host_A": 0.53, "guest_Bader_charge_e": -0.89, "segregation_energy_eV": -2.11}}, {"form": "off its site, 0.2 Å from the plane, with one Ru site (the roomiest) left empty 1.5 Å away", "such_places_per_nm2": 3.95, "r²SCAN": {"site_without_the_guest": {"neighbours": "9 Ru at a mean 2.70 Å, 1 C at a mean 2.71 Å and 3 Si at a mean 2.86 Å", "Voronoi_volume_A3": 14.3}, "guest_off_that_site_A": 1.52, "guest_to_neighbours_A": {"Si": [1.67], "Ru": [2.1, 2.47]}, "guest_Voronoi_volume_A3": 14.8, "largest_move_of_the_host_A": 0.39, "guest_Bader_charge_e": -0.88, "segregation_energy_eV": -1.89}}, {"form": "interstitial, 0.5 Å from the plane", "such_places_per_nm2": 3.95, "r²SCAN": {"nearest_site_of_the_clean_cell_A": 1.7, "guest_to_neighbours_A": {"Ru": [1.97, 1.97, 1.97], "C": [2.33], "Si": [2.51, 2.51, 2.51]}, "guest_Voronoi_volume_A3": 10.6, "largest_move_of_the_host_A": 0.28, "guest_Bader_charge_e": -0.71, "segregation_energy_eV": -1.07}}, {"form": "in place of Ru, 4.0 Å from the plane (the tightest site)", "such_places_per_nm2": 3.95, "r²SCAN": {"site_without_the_guest": {"neighbours": "12 Ru at a mean 2.66 Å", "Voronoi_volume_A3": 13.2}, "guest_off_that_site_A": 0.72, "guest_to_neighbours_A": {"Ru": [2.14, 2.15, 2.15]}, "guest_Voronoi_volume_A3": 13.1, "largest_move_of_the_host_A": 0.13, "guest_Bader_charge_e": -0.68, "segregation_energy_eV": -0.48}}], "lowest_form": {"segregation_energy_eV": {"r²SCAN": -3.04, "PBEsol": -2.83, "RPBE": -2.9}, "agreement": "The methods agree on the sign. In r²SCAN, PBEsol and RPBE the interface binds the guest. They span 0.21 eV, or 7% of the largest."}, "cohesion": {"method": "The cell is parted between its two materials by 13 Å of vacuum, with a dipole correction, and relaxed. The change in the work of separation is the guest's energy on the faces less that in its lowest form at the interface (Rice and Wang's measure), so a positive one strengthens it and a negative one embrittles it. This is ideal brittle parting, with no plasticity, and it matters only as far as the guest gathers there. r²SCAN relaxed 5 of the potential's forms on the faces. The two materials stay joined at the cell's second interface.", "lab_check": "This sort missed its lab check, of the sign of a guest's effect on adhesion. With the guest in the lowest form that counted on either face, r²SCAN (in some cases r²SCAN+rVV10) had the right sign in 12 of 13 cases where it lowers a measured adhesion, and in 6 of 11 where it raises one (3 of 11 before we found values on oxides' faces unsound, and stopped counting them). With the guest kept on the wire's face those were 9 of 13 and 9 of 11. Most of the measurements are loose, and a bare face can be far more reactive than a real one.", "doubts": ["Some of these results are doubtful; see the notes after them."], "with_the_guest_on_the_face_of_the_wire": {"form": "added, 1.6 Å beyond the outermost plane of the face of Ru", "r²SCAN": {"guest_to_neighbours_A": {"Ru": [2.25, 2.26, 2.26]}, "largest_move_of_the_host_A": 0.05, "guest_Bader_charge_e": -0.68, "change_in_work_function_eV": 0.19, "segregation_energy_eV": -5.04}, "change_in_work_of_separation_eV_per_guest": {"r²SCAN": -2.0, "PBEsol": -2.44, "RPBE": -2.05}, "at_this_coverage": {"r²SCAN": {"J_m2": -0.42, "percent_of_the_clean_work": -10.3}}, "agreement": "The methods agree on the sign. In r²SCAN, PBEsol and RPBE it lowers the work of this parting, which isn't the easiest. They span 0.44 eV, or 18% of the largest."}, "with_the_guest_on_the_face_of_the_other_material": {"form": "added, 1.6 Å beyond the outermost plane of the face of SiC", "r²SCAN": {"guest_to_neighbours_A": {"Si": [1.6]}, "largest_move_of_the_host_A": 0.02, "guest_Bader_charge_e": -0.89, "change_in_work_function_eV": 0.19, "segregation_energy_eV": -7.47}, "change_in_work_of_separation_eV_per_guest": {"r²SCAN": -4.44, "PBEsol": -4.85, "RPBE": -4.5}, "at_this_coverage": {"r²SCAN": {"J_m2": -0.94, "percent_of_the_clean_work": -22.8}}, "agreement": "The methods agree on the sign. In r²SCAN, PBEsol and RPBE it lowers the work of separation of the interface. They span 0.41 eV, or 8% of the largest."}, "notes_on_the_results": {"doubts": ["In r²SCAN, PBEsol and RPBE, on the faces, the cell without the guest is magnetic, and the guest can change its moments."]}}, "structure": {"about": "The lowest form at the interface, relaxed in r²SCAN, in Å, from the guest outwards. The interface is normal to z.", "cell": [[8.113, 4.684, 0.0], [-8.113, 4.684, 0.0], [0.0, 0.0, 25.065]], "atoms": "F 0.00 0.00 0.00; Si 0.06 -0.19 1.64; Ru 1.03 -1.95 -0.88; Ru 2.40 0.57 -0.92; C 0.98 1.33 2.13; Ru -1.76 -1.88 -0.91; C -1.73 -0.23 2.10; C 0.97 -1.79 2.00; Ru 0.97 2.87 -0.91; Ru -0.36 -1.04 -2.97; Si 0.14 2.90 1.40; Ru -3.10 0.56 -0.91; Si -2.68 1.30 1.39; Si 2.76 1.28 1.40; Ru 0.97 1.28 -2.96; Ru -1.73 2.86 -0.77; Si -2.57 -1.82 1.40; Ru -1.68 1.27 -2.90; Si 2.83 -1.79 1.41; Si 0.04 -3.40 1.41; C -1.73 2.89 1.95; Ru 2.32 -1.05 -2.97; Ru 3.64 -1.82 -0.89; C 3.68 -0.23 2.12; Ru -0.35 -4.14 -0.91; Si 0.99 1.33 4.00; C -1.73 -3.36 2.13; Si -1.74 -0.24 3.98; Ru -3.06 -1.05 -2.95; Si 0.98 -1.81 3.95; Ru 0.98 -3.41 -2.98; Ru -0.37 3.59 -2.96; Ru -4.41 -1.82 -0.76; C -0.83 1.33 4.57; Ru -1.72 -3.41 -2.99; Ru 3.69 1.30 -2.96; C 1.88 -0.25 4.59; C -0.81 -1.80 4.58; C -4.44 1.33 2.12; Ru -0.37 0.51 -5.06; Si -1.72 2.88 3.91; C -4.43 -1.80 1.95; Ru 5.07 0.48 -0.91; Si 3.68 -0.24 3.98; Ru -4.42 1.30 -2.98; Ru 0.98 -1.83 -5.08; Si -1.73 -3.37 3.98; Si -5.36 -0.18 1.41; Ru 2.34 0.51 -5.08; Si 5.46 -0.18 1.41; Ru -1.70 -1.83 -5.07; C 1.90 2.89 4.58; C -3.54 -0.25 4.58; Ru -5.76 0.48 -0.92; Ru 1.00 2.84 -5.08; Ru -3.06 0.51 -5.07; Ru 5.06 -1.06 -2.96; C 1.88 -3.36 4.59; Ru -1.72 2.83 -5.07; Si -4.43 1.32 3.98; Si -4.43 -1.80 3.92; Ru 3.70 -1.83 -5.07; Ru -5.75 -1.06 -2.97; Ru -0.37 -4.19 -5.08; C 4.58 1.33 4.58; Si -0.83 1.32 6.47; C 4.60 -1.80 4.58; Si 1.88 -0.25 6.47; Si -0.81 -1.81 6.47; Ru -4.41 -1.83 -5.07; C 0.07 -0.23 7.09; Ru 5.04 0.51 -5.08; Ru -0.37 -1.05 -7.22; Si 1.89 2.88 6.47; Si -3.53 -0.26 6.47; Ru 0.99 1.29 -7.21; C -7.13 -0.23 2.11; Ru -1.72 1.29 -7.22; Si 1.88 -3.36 6.48; C 0.10 2.87 7.08; Ru 2.34 -1.05 -7.21; C -2.64 1.30 7.08; Ru -5.77 0.51 -5.08; C 2.77 1.30 7.09; C -2.61 -1.81 7.09; C 2.80 -1.81 7.09; C 0.07 -3.39 7.09; Ru -3.06 -1.05 -7.20; Si 4.58 1.32 6.47; Ru 0.99 -3.40 -7.22; Ru -0.36 3.63 -7.20; Si 4.60 -1.81 6.47; Ru -1.72 -3.39 -7.21; Si -7.13 -0.24 3.98; Ru 3.69 1.29 -7.22; Ru -4.42 1.29 -7.21; C 7.28 -0.26 4.58; Ru 5.04 -1.05 -7.22; C -5.33 -0.23 7.09; C 5.48 -0.23 7.08; Si 0.09 -0.27 8.99; Ru -5.77 -1.05 -7.22; Ru -0.36 0.52 -9.34; Si 0.07 2.87 8.99; Si -2.61 1.31 8.99; Si 2.80 1.31 8.99; Si -2.63 -1.81 8.99; Ru 0.99 -1.83 -9.35; Si 2.78 -1.81 8.99; Si 0.09 -3.37 8.99; Ru 2.34 0.52 -9.36; C 0.98 -1.82 9.46; Ru -1.72 -1.82 -9.36; Si 7.29 -0.26 6.47; C -1.72 -0.26 9.64; C 0.98 1.31 9.67; Ru 0.99 2.86 -9.36; Ru -3.07 0.52 -9.36; Ru -1.72 2.86 -9.35; C -1.72 2.87 9.46; Ru 3.69 -1.82 -9.36; Ru -0.36 -4.17 -9.36; C 3.69 -0.26 9.64; C -1.72 -3.38 9.67; Si -5.32 -0.27 8.99; Ru -4.42 -1.82 -9.34; Si 5.49 -0.27 8.99; C -4.42 -1.82 9.46; Ru 5.04 0.52 -9.36; C -4.42 1.31 9.67; Ru -5.77 0.52 -9.36; Ru -0.37 0.52 11.50; Ru -0.38 -1.04 -11.49; Ru 0.98 1.30 -11.48; Ru -1.72 1.29 -11.49; Ru 0.98 -1.82 11.55; Ru 2.34 0.53 11.50; Ru 2.35 -1.03 -11.48; Ru -1.73 -1.81 11.50; Ru 0.98 2.87 11.50; Ru -3.07 0.53 11.50; Ru -3.06 -1.03 -11.48; C -7.13 -0.26 9.64; Ru 0.99 -3.39 -11.48; Ru -1.72 2.87 11.55; Ru -0.36 3.65 -11.48; Ru -1.72 -3.38 -11.48; Ru 3.69 1.29 -11.48; Ru 3.68 -1.81 11.50; Ru -0.36 -4.15 11.50; Ru -4.42 1.30 -11.48; Ru -4.42 -1.82 11.55; Ru 5.04 0.52 11.50; Ru 5.03 -1.04 -11.48; Ru -5.78 0.52 11.50; Ru -5.79 -1.04 -11.48"}, "run_times": ["relaxations with the learned potential PET-MAD, which propose the guest's sites, 4 runs (96 to 156 atoms): 73 to 561 s each on 16 vCPUs (AMD EPYC).", "r²SCAN relaxation, 16 runs (96 to 157 atoms): 98 to 1,823 s each on 8 vCPUs (AMD EPYC, AMD EPYC 9755, Intel Xeon).", "r²SCAN single point, with a search for lower electronic states, in the DFT code, 3 runs (96 to 97 atoms): 32 to 35 s each on one H200.", "PBEsol stresses of the perfect crystal, for its lattice, in the DFT code (2 atoms): 13 s on 16 vCPUs (AMD EPYC).", "PBEsol single point, with a search for lower electronic states, in the DFT code, 2 runs (96 atoms): 569 to 677 s each on 8 vCPUs (AMD EPYC).", "RPBE stresses of the perfect crystal, for its lattice, in the DFT code (2 atoms): 13 s on 16 vCPUs (AMD EPYC).", "RPBE single point, with a search for lower electronic states, in the DFT code, 2 runs (96 atoms): 547 to 587 s each on 8 vCPUs (AMD EPYC).", "r²SCAN single point, with a search for lower electronic states, in the DFT code, 6 runs (156 to 157 atoms): 810 to 2,594 s each on 16 vCPUs (AMD EPYC, AMD EPYC 9755, Intel Xeon, Intel Xeon Platinum 8375C).", "PBEsol single point, with a search for lower electronic states, in the DFT code, 2 runs (156 atoms): 412 to 664 s each on 16 vCPUs (AMD EPYC).", "RPBE single point, with a search for lower electronic states, in the DFT code, 2 runs (156 atoms): 453 to 645 s each on 16 vCPUs (AMD EPYC).", "r²SCAN relaxation, in which at least one calculation stopped for want of memory, 4 runs: 512 to 936 s each on 16 vCPUs (AMD EPYC, Intel Xeon).", "r²SCAN relaxation, 7 runs (156 to 157 atoms): 36 to 49 s each on one H100.", "r²SCAN single point, with a search for lower electronic states, in the DFT code, 4 runs (156 to 157 atoms): 108 to 177 s each on one H100.", "PBEsol single point, with a search for lower electronic states, in the DFT code, 4 runs (156 to 157 atoms): 78 to 96 s each on one H100.", "RPBE single point, with a search for lower electronic states, in the DFT code, 4 runs (156 to 157 atoms): 68 to 79 s each on one H100."]}